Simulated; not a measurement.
{"formula": "HgZn3S4", "space_group": "Pmn2_1", "property": "relaxed structure and formation energy", "method": {"name": "r²SCAN", "program": "dft", "known_error": "On compounds other than oxides and halides in our tests, it missed measured formation enthalpies by 0.06 eV per atom and volumes by 1.6% on average. Its competing phases and elements may have used any of our builds. Put on one zero, their energies agreed within 0.13 meV per atom in nine of ten, but about one magnetic run in fifty ended in another state."}, "notes": ["A learned potential took the relaxation's first steps, and DFT finished it. No distortion of lower symmetry was looked for, except any that an order of spins or orbitals brings, so the crystal may be unstable against one.", "The values with spin–orbit coupling rest on a further run, with no atom moved. All the others leave it out.", "The hull is built from a list of measured and predicted phases of these elements, in the same method. Most of those were relaxed by a learned potential and then loosely by DFT, which in a few left the potential's cell as it was.", "A label such as Zn1 counts that element's sites, in the structure's order.", "The formation energy is relative to solid Hg, hcp Zn and orthorhombic S₈.", "The gap in r²SCAN is typically 20 to 30% too narrow, by our tests."], "values": {"formation_energy_eV_per_atom": -0.78, "energy_above_hull_meV_per_atom": 16, "cohesive_energy_eV_per_atom": 2.87, "band_gap_eV": 1.75, "gap_is_direct": true, "least_direct_gap_eV": 1.75, "density_g_per_cm3": 5.19, "volume_Å3_per_atom": 21.0, "magnetic_order": "none", "formation_energy_with_spin_orbit_eV_per_atom": -0.784, "band_gap_with_spin_orbit_eV": 1.75, "least_direct_gap_with_spin_orbit_eV": 1.75, "dimensions_of_bonding": 3, "is_polar": true, "nearest_neighbours_Å": {"Zn–S": 2.33, "Hg–S": 2.55}, "neighbours": {"Hg": "4 S (3 at 2.55 and 1 at 2.56 Å) [HgS₄ tetrahedron]", "Zn1": "4 S (2 at 2.33 and 2 at 2.34 Å) [ZnS₄ tetrahedron, angles 104 to 112°]", "Zn2": "4 S (1 at 2.33, 2 at 2.34 and 1 at 2.35 Å) [ZnS₄ tetrahedron]", "S1": "3 Zn (1 at 2.34 and 2 at 2.35 Å) and 1 Hg at 2.55 Å", "S2": "3 Zn at 2.34 Å and 1 Hg at 2.56 Å", "S3": "3 Zn (2 at 2.33 and 1 at 2.34 Å) and 1 Hg at 2.55 Å"}, "shortest_distances_of_other_pairs_Å": {"Zn–Zn": 3.83, "Hg–Zn": 3.88}, "lowest_mixture_of_other_formulas": [{"formula": "ZnS", "space_group": "F-43m", "share_of_atoms": 0.75, "formation_energy_eV_per_atom": -0.982, "structure_is_from": "the Materials Project"}, {"formula": "HgS", "space_group": "P3_221", "share_of_atoms": 0.25, "formation_energy_eV_per_atom": -0.24, "structure_is_from": "the Materials Project"}], "energy_above_that_mixture_meV_per_atom": 16}, "structure": {"cell": {"a": 7.788, "b": 6.739, "c": 6.4}, "sites": [["Hg", "2a", 0, 0.1646, 0], ["Zn", "2a", 0, 0.8254, 0.495], ["Zn", "4b", 0.2494, 0.3358, 0.4933], ["S", "2a", 0, 0.1605, 0.3981], ["S", "2a", 0, 0.8086, 0.86], ["S", "4b", 0.2352, 0.657, 0.3584]], "relaxed_in": "r²SCAN", "before_relaxation": {"source": "a calculated one from the Alexandria database", "space_group": "Pmn2_1", "cell": {"a": 7.87, "b": 6.816, "c": 6.465}, "sites": [["Hg", "2a", 0, 0.1642, 0], ["Zn", "2a", 0, 0.826, 0.4965], ["Zn", "4b", 0.2494, 0.3359, 0.4952], ["S", "2a", 0, 0.1608, 0.3991], ["S", "2a", 0, 0.8084, 0.8617], ["S", "4b", 0.235, 0.6569, 0.3604]]}}, "notes_on_the_results": {"notes": ["Through its 4 S, Hg shares corners with 12 Zn. Through its 4 S, each Zn shares corners with 4 Hg and 8 Zn (Zn–S–Zn 111 to 115°).", "Another structure of this formula, one built by analogy in space group P-43m, lies 9 meV per atom above the crystal.", "No moments survive from a start with parallel spins.", "The band gap is direct, at Γ."]}, "run_times": {"relaxation_and_ground_state": ["The learned potential PET-MAD, first guess at the structure, which DFT may not use (16 atoms): 10 s on 4 vCPUs (Intel Xeon).", "r²SCAN single point, 3 runs (16 atoms): from 7 s (3×3×3 k-mesh) to 23 s (120 k-points) on 4 vCPUs (AMD EPYC), summing to 53 s.", "r²SCAN relaxation (16 atoms, 36 k-points, 4 steps): 17 s on 4 vCPUs (AMD EPYC).", "r²SCAN single point with band energies (16 atoms, 36 k-points, bands at 55 k-points): 12 s on 16 vCPUs (AMD EPYC).", "r²SCAN single point with band energies (16 atoms, 36 k-points, bands at 4 k-points): 11 s on 4 vCPUs (AMD EPYC).", "r²SCAN+SOC single point with band energies (16 atoms, 3×3×3 k-mesh, bands at 12 k-points): 23 s on 16 vCPUs (AMD EPYC).", "Together these used 15 vCPU-minutes."]}}